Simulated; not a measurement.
{"material": "amorphous SiO₂/largely crystalline HfO₂ with an oxide layer of 75% Ba and 25% Nb", "family": "dipole layers between amorphous silica and largely crystalline hafnia", "design": {"dopant": "Nb", "codopant": "Ba", "share": 75}, "added_cations_1e14_per_cm2": {"Ba": 5.44, "Nb": 1.81}, "method": "Learned potentials made this structure. NEP89 quenched the two films, and PET-MAD relaxed them, and then, with every mass set to 25 u, melted the middle of the stack at 5000 K, held it at 3200 K for 4.5 ps, cooled it to 1400 K in 9 ps and then to 100 K, and relaxed it. r²SCAN at 500 eV (PAW, Γ point, dipole correction) then relaxed it for up to 12 steps, towards 0.12 eV/Å. Atoms tagged 0 stayed where the potentials put them, and those tagged 2 moved as one body. The undoped stacks' and crystalline oxides' values were calculated beforehand in the DFT code, with the same PAW files. A threshold shift is the vacuum step of a blank, which is the same stack with a layer of HfO₂, less this stack's.", "check_against_measurements": "This method missed its check: for six elements, differences between mean shifts were 0.32 V off, where 0.25 was allowed and predicting no change gives 0.44. That supports a large change's direction, and not its size. The other quantities are unchecked. No measured shift was compared for Ba. No measured shift was compared for Nb.", "limits": "There is no silicon channel, gate metal or fixed charge, and the layer was put at the interface by hand. The potentials have no explicit long-range electrostatics. PET-MAD's energies favour large dipoles more than r²SCAN's do, so it probably exaggerates differences between layers. The slab's free faces can set its gap. The melt's height is fixed by an assumed volume for each oxide, which the added thickness mostly repeats.", "note": "This is one small glass. Its step scatters from glass to glass by 0.6 to 1.2 V, depending on the layer, so only the mean of many is a prediction. A state's shares are as the DFT code divides it among the atoms, and another division would give other shares.", "zero_of_the_shifts": "The blank only adds HfO₂ to HfO₂, which should shift nothing, yet its vacuum step lies 0.26 ± 0.05 V from that of the stack with no layer, for an unknown cause. So the zero of these shifts is unsure by about that much, and those from the blank were mostly more negative than the measured ones.", "threshold_shift_of_all_cells_V": {"mean": -1.18, "standard_error": 0.075, "cells": 127, "mean_from_the_stack_with_no_layer": -0.92}, "r2SCAN": {"vacuum_step_hafnia_less_silica_eV": -0.612, "slab_gap_eV": 3.234, "highest_filled_state_shares": {"Si": 0.0, "O": 0.95, "Hf": 0.04, "Ba": 0.01, "Nb": 0.0}, "lowest_empty_state_shares": {"Si": 0.0, "O": 0.34, "Hf": 0.05, "Ba": 0.02, "Nb": 0.58}, "threshold_shift_V": -1.24, "largest_force_left_eV_per_angstrom": 0.107, "dopants": {"Ba": {"effective_coordination_number": 5.15, "oxygen_bond_angstrom": 2.686, "share_of_its_oxygens_on_Si": 0.38, "share_of_its_oxygens_on_Hf": 0.54}, "Nb": {"effective_coordination_number": 4.31, "oxygen_bond_angstrom": 1.903, "share_of_its_oxygens_on_Si": 0.11, "share_of_its_oxygens_on_Hf": 0.44}}, "Si_O_Si_bridges": 44, "oxygens_on_one_Si": 8, "O_O_bonds": 0}, "structure_from_the_learned_potentials": {"cell_angstrom": [10.5, 10.5, 30.0], "elements": "Si Si Si O O O O O Si O O O O O O O O O Si O Si O O O Si O O O O O Si O Si O O Si Si O Si Si Si O O O Si O O O Si O O Si O Si Si O O O O O O O O Si O O O Si Si O Si Si Hf O O Hf Hf O Hf O O O O O O Hf O Hf O Hf Hf O O Hf Hf O O O O Hf O O Hf O O O O Hf Hf Hf O Hf O O O O O Hf O O O O O Hf O Hf Hf O Hf O O O Hf O Hf O O O O O Hf O O O Ba O O O O Nb Ba Ba O O O Ba Ba O O O Ba Nb O", "tags": "1010001100100101101101001010101101011000111101100110110100011001010110001221222122211212222212121222111211211122111121211121212211112222212111211111111111111111111", "positions_angstrom": [[4.435, 8.329, 11.539], [5.356, 6.507, 6.0], [5.529, 1.648, 9.36], [4.18, 5.397, 5.839], [1.628, 4.806, 5.767], [1.114, 8.47, 7.934], [4.934, 2.682, 10.452], [7.03, 4.177, 11.235], [8.049, 5.33, 6.212], [6.78, 2.412, 8.664], [0.602, 10.436, 12.353], [6.089, 2.103, 6.148], [2.906, 4.525, 8.063], [4.751, 4.398, 12.508], [0.042, 10.028, 6.135], [9.458, 1.71, 13.214], [8.152, 6.408, 11.961], [6.75, 5.894, 5.406], [3.125, 5.55, 9.281], [5.708, 9.12, 12.258], [1.043, 8.726, 6.342], [5.109, 8.077, 10.072], [2.514, 9.02, 5.782], [9.442, 9.755, 8.468], [0.662, 1.705, 9.664], [4.476, 9.098, 7.686], [2.11, 4.69, 12.487], [7.927, 3.803, 6.72], [3.133, 9.36, 11.618], [8.487, 1.21, 6.917], [1.066, 4.507, 11.182], [1.884, 0.721, 10.168], [0.017, 8.71, 9.092], [3.531, 5.5, 14.558], [3.513, 2.834, 6.126], [1.689, 9.967, 11.18], [9.575, 0.698, 12.009], [0.571, 7.324, 5.681], [4.574, 1.642, 6.499], [4.758, 7.742, 8.52], [5.397, 4.123, 11.036], [9.818, 1.288, 10.501], [6.049, 0.365, 10.239], [6.206, 1.154, 12.871], [0.358, 5.767, 6.12], [1.132, 3.152, 10.247], [0.823, 8.849, 10.452], [5.62, 6.753, 7.582], [9.351, 6.058, 8.646], [1.769, 5.607, 10.195], [8.84, 4.93, 9.642], [4.083, 9.208, 6.105], [4.53, 5.165, 10.073], [1.37, 9.609, 17.246], [9.804, 0.37, 7.339], [9.626, 7.411, 9.436], [4.896, 7.964, 5.381], [0.142, 5.61, 7.741], [4.504, 1.344, 8.104], [8.203, 10.216, 11.882], [3.948, 6.948, 12.3], [0.369, 1.413, 8.044], [4.37, 0.25, 5.681], [8.475, 5.065, 11.223], [9.456, 5.36, 5.385], [2.418, 8.36, 17.488], [3.315, 7.041, 8.686], [3.57, 5.433, 12.952], [6.517, 0.068, 11.791], [8.207, 6.273, 7.532], [3.06, 4.377, 6.44], [7.349, 2.369, 7.128], [8.171, 10.192, 20.498], [9.9, 5.198, 24.563], [6.403, 8.004, 24.618], [6.368, 7.51, 19.32], [1.153, 9.156, 24.188], [9.902, 10.448, 24.564], [8.15, 3.905, 24.192], [8.244, 6.024, 18.742], [1.152, 7.686, 22.797], [1.15, 5.161, 22.605], [2.9, 5.198, 24.559], [9.872, 0.956, 20.949], [4.888, 0.929, 18.778], [2.902, 1.322, 23.089], [2.908, 1.024, 20.928], [8.153, 9.155, 24.192], [6.398, 2.755, 24.619], [6.4, 1.319, 23.094], [1.151, 3.906, 24.187], [8.149, 2.434, 22.806], [6.526, 6.27, 20.936], [2.902, 6.572, 23.089], [8.256, 4.694, 20.494], [4.66, 10.411, 22.606], [4.732, 8.744, 18.937], [2.902, 8.008, 24.614], [4.657, 5.162, 22.607], [4.652, 3.905, 24.189], [2.932, 3.842, 20.282], [10.367, 8.874, 17.267], [1.15, 10.473, 20.541], [8.152, 7.685, 22.803], [8.806, 6.907, 15.814], [9.388, 1.217, 16.602], [8.15, 5.158, 22.609], [3.023, 7.495, 19.277], [8.569, 10.03, 17.183], [1.095, 4.815, 20.428], [4.654, 7.686, 22.801], [9.899, 1.319, 23.092], [2.856, 6.307, 20.988], [9.941, 3.876, 21.032], [10.11, 9.03, 20.363], [1.129, 6.524, 18.956], [8.151, 10.409, 22.609], [6.502, 2.265, 19.063], [6.401, 5.196, 24.566], [8.129, 8.654, 18.828], [6.225, 3.75, 20.413], [0.825, 3.26, 16.17], [1.15, 10.411, 22.605], [9.836, 2.973, 17.492], [9.904, 8.007, 24.615], [4.648, 10.263, 20.419], [4.655, 9.156, 24.19], [1.149, 2.434, 22.798], [9.826, 7.457, 19.215], [8.312, 3.223, 18.995], [6.462, 1.089, 20.912], [9.762, 6.358, 20.869], [6.403, 6.569, 23.093], [4.652, 2.436, 22.8], [9.901, 6.57, 23.091], [6.402, 10.446, 24.568], [2.903, 10.448, 24.558], [6.384, 5.112, 15.388], [2.899, 2.758, 24.613], [6.437, 9.06, 20.712], [4.559, 4.904, 20.593], [2.736, 9.052, 20.461], [9.902, 2.757, 24.616], [1.959, 10.409, 15.991], [4.716, 9.657, 16.523], [6.366, 7.163, 17.259], [0.666, 3.819, 18.732], [8.719, 4.24, 16.506], [7.233, 9.877, 15.831], [7.63, 5.854, 16.672], [1.228, 5.762, 16.165], [2.782, 2.394, 18.108], [10.043, 4.606, 11.777], [4.112, 2.694, 15.394], [3.356, 4.867, 17.168], [7.427, 2.334, 14.623], [1.501, 1.821, 14.327], [1.288, 0.162, 18.516], [4.651, 6.242, 19.13], [5.717, 3.389, 17.494], [7.844, 8.027, 13.64], [4.658, 4.287, 16.048], [7.785, 0.632, 18.711]]}, "structure_after_r2SCAN": {"cell_angstrom": [10.5, 10.5, 30.0], "elements": "Si Si Si O O O O O Si O O O O O O O O O Si O Si O O O Si O O O O O Si O Si O O Si Si O Si Si Si O O O Si O O O Si O O Si O Si Si O O O O O O O O Si O O O Si Si O Si Si Hf O O Hf Hf O Hf O O O O O O Hf O Hf O Hf Hf O O Hf Hf O O O O Hf O O Hf O O O O Hf Hf Hf O Hf O O O O O Hf O O O O O Hf O Hf Hf O Hf O O O Hf O Hf O O O O O Hf O O O Ba O O O O Nb Ba Ba O O O Ba Ba O O O Ba Nb O", "tags": "1010001100100101101101001010101101011000111101100110110100011001010110001221222122211212222212121222111211211122111121211121212211112222212111211111111111111111111", "positions_angstrom": [[4.426, 8.371, 11.511], [5.356, 6.507, 6.0], [5.519, 1.662, 9.356], [4.18, 5.397, 5.839], [1.628, 4.806, 5.767], [1.114, 8.47, 7.934], [4.921, 2.7, 10.442], [7.038, 4.165, 11.207], [8.049, 5.33, 6.212], [6.78, 2.412, 8.664], [0.553, 10.468, 12.322], [6.089, 2.103, 6.148], [2.906, 4.525, 8.063], [4.778, 4.459, 12.489], [0.042, 10.028, 6.135], [9.4, 1.775, 13.152], [8.187, 6.355, 12.013], [6.75, 5.894, 5.406], [3.128, 5.552, 9.276], [5.689, 9.165, 12.239], [1.043, 8.726, 6.342], [5.121, 8.097, 10.058], [2.514, 9.02, 5.782], [9.442, 9.755, 8.468], [0.663, 1.718, 9.649], [4.476, 9.098, 7.686], [2.144, 4.686, 12.423], [7.927, 3.803, 6.72], [3.118, 9.391, 11.602], [8.487, 1.21, 6.917], [1.082, 4.507, 11.146], [1.868, 0.719, 10.15], [0.017, 8.71, 9.092], [3.487, 5.615, 14.482], [3.513, 2.834, 6.126], [1.663, 9.986, 11.18], [9.542, 0.744, 11.973], [0.571, 7.324, 5.681], [4.574, 1.642, 6.499], [4.758, 7.742, 8.52], [5.406, 4.136, 11.022], [9.806, 1.328, 10.468], [6.023, 0.366, 10.208], [6.163, 1.224, 12.801], [0.358, 5.767, 6.12], [1.16, 3.157, 10.213], [0.815, 8.849, 10.456], [5.62, 6.753, 7.582], [9.351, 6.058, 8.646], [1.758, 5.62, 10.163], [8.851, 4.935, 9.645], [4.083, 9.208, 6.105], [4.533, 5.174, 10.056], [1.316, 9.751, 17.1], [9.804, 0.37, 7.339], [9.622, 7.413, 9.43], [4.896, 7.964, 5.381], [0.142, 5.61, 7.741], [4.504, 1.344, 8.104], [8.174, 10.264, 11.826], [3.916, 6.984, 12.231], [0.369, 1.413, 8.044], [4.37, 0.25, 5.681], [8.494, 5.035, 11.231], [9.456, 5.36, 5.385], [2.351, 8.493, 17.352], [3.315, 7.041, 8.686], [3.569, 5.477, 12.893], [6.49, 0.11, 11.763], [8.207, 6.273, 7.532], [3.06, 4.377, 6.44], [7.349, 2.369, 7.128], [8.094, 10.332, 20.362], [9.807, 5.324, 24.43], [6.31, 8.131, 24.485], [6.282, 7.654, 19.202], [1.06, 9.282, 24.054], [9.809, 10.574, 24.431], [8.057, 4.031, 24.059], [8.142, 6.166, 18.614], [1.059, 7.812, 22.664], [1.057, 5.287, 22.472], [2.807, 5.324, 24.426], [9.78, 1.083, 20.806], [4.801, 1.058, 18.649], [2.809, 1.448, 22.956], [2.82, 1.154, 20.786], [8.061, 9.281, 24.059], [6.306, 2.881, 24.486], [6.308, 1.445, 22.961], [1.058, 4.032, 24.054], [8.056, 2.56, 22.672], [6.433, 6.404, 20.808], [2.809, 6.698, 22.956], [8.159, 4.828, 20.366], [4.567, 10.537, 22.473], [4.639, 8.881, 18.83], [2.81, 8.134, 24.481], [4.564, 5.288, 22.474], [4.559, 4.032, 24.056], [2.845, 3.986, 20.147], [10.311, 9.037, 17.089], [1.066, 10.594, 20.412], [8.059, 7.811, 22.67], [8.757, 7.042, 15.73], [9.331, 1.367, 16.491], [8.058, 5.284, 22.476], [2.937, 7.625, 19.144], [8.515, 10.173, 17.056], [1.003, 4.959, 20.3], [4.561, 7.812, 22.668], [9.806, 1.446, 22.958], [2.768, 6.442, 20.851], [9.846, 4.021, 20.891], [10.038, 9.155, 20.222], [1.038, 6.662, 18.814], [8.058, 10.535, 22.476], [6.415, 2.395, 18.955], [6.308, 5.322, 24.433], [8.062, 8.798, 18.69], [6.121, 3.886, 20.284], [0.711, 3.452, 16.024], [1.057, 10.537, 22.472], [9.747, 3.138, 17.369], [9.812, 8.133, 24.482], [4.551, 10.4, 20.29], [4.562, 9.282, 24.056], [1.056, 2.561, 22.665], [9.738, 7.587, 19.086], [8.216, 3.365, 18.861], [6.38, 1.224, 20.78], [9.668, 6.494, 20.73], [6.31, 6.695, 22.96], [4.559, 2.562, 22.666], [9.808, 6.696, 22.958], [6.309, 10.572, 24.435], [2.81, 10.574, 24.424], [6.28, 5.267, 15.301], [2.807, 2.884, 24.48], [6.362, 9.197, 20.577], [4.464, 5.047, 20.464], [2.632, 9.175, 20.325], [9.809, 2.883, 24.483], [1.948, 10.551, 15.864], [4.677, 9.766, 16.423], [6.283, 7.346, 17.122], [0.576, 3.954, 18.608], [8.605, 4.383, 16.383], [7.213, 10.042, 15.673], [7.538, 6.007, 16.562], [1.132, 5.946, 16.048], [2.684, 2.52, 18.001], [10.068, 4.569, 11.758], [3.986, 2.84, 15.285], [3.254, 5.006, 17.064], [7.379, 2.414, 14.583], [1.432, 1.963, 14.26], [1.225, 0.285, 18.382], [4.573, 6.381, 18.991], [5.62, 3.511, 17.386], [7.866, 8.131, 13.579], [4.56, 4.412, 15.962], [7.692, 0.77, 18.566]]}, "run_times": ["melt and quench of 2 cells with the learned potential PET-MAD, 64 runs (163 atoms): 2,901 to 10,385 s each on 4 vCPUs (AMD EPYC, Intel Xeon).", "r²SCAN relaxation, 127 runs (163 atoms): 127 to 1,508 s each on 16 vCPUs (AMD EPYC, Intel Xeon).", "HSE06 single point, 4 runs (163 atoms): 476 to 915 s each on 16 vCPUs (AMD EPYC, Intel Xeon)."]}